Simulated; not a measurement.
{"formula": "RbSn2Br5", "space_group": "I4/mcm", "property": "relaxed structure and ground state", "method": {"name": "r²SCAN", "program": "dft", "spin_orbit_shift_from": {"band gap": "r²SCAN+SOC", "formation energy": "r²SCAN+SOC"}, "in_general": "The crystal is relaxed with density functional theory in a plane-wave PAW code, using r²SCAN, a meta-GGA functional, with spin. DFT starts from a learned potential's guess (PET-MAD or PET-OMat) where that lies near the starting structure, and from the starting structure too where the guess goes far. A few collinear magnetic orders are tried wherever a moment survives, and the relaxation keeps the starting symmetry unless such an order lowers it. All this is at 0 K, for perfectly ordered crystals, without zero-point energy, spin–orbit coupling, a Hubbard U or long-range dispersion forces."}, "structure": {"cell": {"a": 8.488, "c": 15.041}, "sites": [["Rb", "4a", 0, 0, 0.25], ["Sn", "8h", 0.183, 0.683, 0], ["Br", "4c", 0, 0, 0], ["Br", "16l", 0.1622, 0.6622, 0.3669]], "relaxed_in": "r²SCAN", "starting_structure": "a calculated one from the Materials Project", "before_relaxation": {"space_group": "I4/mcm", "cell": {"a": 8.472, "c": 15.096}, "sites": [["Rb", "4a", 0, 0, 0.25], ["Sn", "8h", 0.1815, 0.6815, 0], ["Br", "4c", 0, 0, 0], ["Br", "16l", 0.1631, 0.6631, 0.3672]]}}, "values": {"volume_Å3_per_atom": 33.87, "density_g_per_cm3": 4.43, "formation_energy_eV_per_atom": -1.156, "cohesive_energy_eV_per_atom": 2.9, "band_gap_eV": 2.64, "least_direct_gap_eV": 2.85, "formation_energy_with_spin_orbit_eV_per_atom": -1.147, "band_gap_with_spin_orbit_eV": 2.58, "magnetic_order": "none"}, "notes_on_the_results": {"notes": ["Relaxed RbSn₂Br₅: space group I4/mcm, 16 atoms in the primitive cell, 33.87 Å³ per atom, 4.43 g/cm³", "Neighbours: Rb has 10 Br (8 at 3.63 and 2 at 3.76 Å). Sn has 4 Br (2 at 2.73 and 2 at 3.11 Å, the nearest two 94° apart) [SnBr₄, all to one side, with angles of 80, 94 and 150°; 4 more Br at 3.55 Å]. Br1 has 4 Sn at 3.11 Å and 2 Rb at 3.76 Å. Br2 has 1 Sn at 2.73 Å and 2 Rb at 3.63 Å.", "Formation energy: −1.156 eV per atom, from bcc Rb (space group Im-3m), grey Sn (space group Fd-3m) and solid Br₂ (space group Cmce).", "Magnetism: no moments survive from a start with parallel spins.", "Band gap (r²SCAN): 2.64 eV, indirect, from a point near k = (0.3, 0.3, 1) to the zone-boundary point k = (0, 0, 1). The least direct gap is 2.85 eV, at the zone-boundary point k = (0, 0, 1). Here k is in the reciprocal axes of the conventional cell.", "Band gap in r²SCAN, with spin–orbit coupling: 2.58 eV, against 2.64 eV without it. With it the least direct gap is 2.75 eV.", "In r²SCAN the coupling raises the formation energy by 0.009 eV per atom, to −1.147."]}, "run_times": {"this_calculation": ["r²SCAN single point, 3 runs (16 atoms): from 10 s (16 k-points) to 13 s (75 k-points) on 4 vCPUs, summing to 34 s.", "r²SCAN relaxation (16 atoms, 16 k-points, 4 steps): 19 s on 4 vCPUs (Intel Xeon).", "r²SCAN single point with band energies, 2 runs (16 atoms, 16 k-points): 8 s (bands at 38 k-points) and 8 s (bands at 26 k-points) on 16 vCPUs (AMD EPYC).", "r²SCAN+SOC single point with band energies (16 atoms, 16 k-points, bands at 10 k-points): 8 s on 16 vCPUs (AMD EPYC).", "Together these used 9.9 vCPU-minutes."]}}